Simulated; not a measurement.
{"formula": "Mg3Zr2", "space_group": "R-3m", "property": "plasma frequency and Fermi velocity", "method": {"name": "r²SCAN", "program": "The DFT code and BoltzTraP2 26.3.1", "known_error": "In our tests on 28 metals, its plasma frequencies missed the measured ones by 13% in the median and were mostly too high, most of all in the magnets Fe and FeSn, at 1.7 and 2.6 times the measured."}, "notes": ["BoltzTraP2 interpolated the bands from 1456 irreducible k-points. The sums over the Fermi surface are at 300 K, without spin–orbit coupling. The plasma frequency is Drude's, unscreened. All electrons are taken to have one mean free path λ, which isn't calculated. Correlations that make electrons heavier are left out."], "structure": {"cell": {"a": 3.227, "c": 38.796}, "sites": [["Mg", "3a", 0, 0, 0], ["Mg", "6c", 0, 0, 0.4002], ["Zr", "6c", 0, 0, 0.1984]], "relaxed_in": "r²SCAN", "starting_structure": "a calculated one from the Alexandria database"}, "values": {"plasma_frequency_eV": 3.51, "rms_fermi_velocity_1e5_m_per_s": 4.55, "resistivity_times_mean_free_path_1e-16_ohm_m2": 20.2, "lowest_plasma_frequency_eV": 2.9, "highest_plasma_frequency_eV": 3.77, "resistivity_times_mean_free_path_along_best_axis_1e-16_ohm_m2": 17.3, "resistivity_times_mean_free_path_along_worst_axis_1e-16_ohm_m2": 30.8}, "ground_state": {"method": "r²SCAN", "program": "dft", "energy_above_hull_meV_per_atom": 55, "magnetic_order": "none"}, "notes_on_the_results": {"notes": ["The plasma frequency is 3.77 eV in the ab plane and 2.90 along c, with a root mean square of 3.51. On their own k-mesh, these sums have 0.53 states per eV and atom at the Fermi level.", "The resistivity times λ is 17.3 × 10⁻¹⁶ Ω m² in the ab plane and 30.8 along c, with a harmonic mean of 20.2."]}, "run_times": {"this_property": ["r²SCAN single point with band energies, 5 runs (5 atoms, 400 k-points): from 10 s (bands at 72 k-points) to 19 s (bands at 320 k-points) on 4 vCPUs (AMD EPYC), summing to 77 s.", "r²SCAN single point with band energies, 2 runs (5 atoms, 400 k-points): 5 s (bands at 515 k-points) and 12 s (bands at 1,456 k-points) on 16 vCPUs (AMD EPYC).", "BoltzTraP2, band interpolation and Boltzmann transport, 4 runs (5 atoms): from 4 s (4 bands, 515 irreducible k-points) to 20 s (5 bands, 1,456 irreducible k-points) on 4 vCPUs (AMD EPYC), summing to 35 s.", "Together these used 12 vCPU-minutes."]}}